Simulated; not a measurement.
{"reaction": "TaF2(OH)3 → TaF2(OH)2 + OH", "what": "Loss of OH from difluorotrihydroxotantalum as a radical, in the gas", "ligands": {"OH": "hydroxo"}, "about": "Each species is calculated as one uncharged molecule in vacuum, in its lowest form found, whatever its form in a real solid, liquid or vapour. Molecules are chosen to fill series, and some have never been made.", "series": ["Loss of OH from Ta(OH)ₙF₅₋ₙ as a radical, in the gas"], "method": {"program": "The DFT code, in Gaussian basis sets, with all electrons and scalar relativity (X2C).", "structures": "Shapes, conformers and spins were searched with the learned potential OrbMol-v2. The lowest few of each spin were then relaxed in PBE0-D3(BJ), which also gave the harmonic vibrations. That used x2c-TZVPPall on C and H, and the energies' basis on other atoms.", "energies": "Single points on those structures, each with a search for lower electronic states, in x2c-TZVPPall (quadruple zeta from K on) with added diffuse functions, and with no counterpoise correction. Open shells are unrestricted, and so is a singlet where that lowers it. Each species has the spin that is lowest in ωB97M-V, which is the main method. ωB97M(2) is a double hybrid. Its second-order term can fail badly for a partly filled d shell, above all in the first row.", "CCSD(T)": "On restricted Hartree–Fock orbitals, in x2c-TZVPPall, plus MP2's change on going to x2c-QZVPPall with added diffuse functions. Hf to Hg instead have cc-pwCVTZ-PP and cc-pwCVQZ-PP, with core potentials. The valence is correlated, with any shells just under it, and the rest is frozen. It isn't extrapolated to a complete basis.", "thermal_terms": "An ideal gas at 1 bar, of rigid rotors with PBE0-D3(BJ)'s unscaled harmonic vibrations. The entropy of modes under about 100 cm⁻¹ is damped by Grimme's formula. Only one conformer counts, so entropies and free energies of floppy molecules are rough. All the methods share these terms, and the spin–orbit shift.", "charges_and_bond_orders": "Intrinsic charges and spin populations come from the DFT code's own form of intrinsic atomic orbitals, and bond orders are Wiberg–Mayer indices in similar orbitals.", "spin_orbit_coupling": "Its shift is that of self-consistent two-component PBE0, in a triple-zeta basis with spin–orbit core potentials on heavy atoms. A light degenerate radical has its first-order lowering instead, and a free F, Cl or Br atom has its hydride's shift plus that lowering (an atom's from the DFT code's built-in PBE atom)."}, "check_against_measurements": "This reaction counts as unchecked, as the check had too few cases like it. On 30 measured transition metals' bond enthalpies (nearly all to F, Cl or methyl, and none of them to Zr or Hf), ωB97M-V is off by a mean of 18 kJ/mol (4.8%), and passes the marks that were set beforehand.", "check_of_the_search": "Of 139 random reactions that were searched again, with 2.5 times the effort and other random starts, 0 of 263 species and 2 of 32 saddles came out over 4 kJ/mol lower. The largest fall in a barrier was 41 kJ/mol (13%). The reaction enthalpies moved by a mean of 0.1 kJ/mol (0.04%). That leaves out 1 whose repeat hadn't ended.", "products_less_reactants": {"enthalpy_at_298_K_kJ_per_mol": {"ωB97M-V": 476.7, "PBE0-D3(BJ)": 466.4, "r²SCAN-D4": 476.1, "ωB97M(2)": 484.5, "CCSD(T)": 486.0}, "agreement": "The 5 values agree on its sign. They span 20 kJ/mol, or 4% of ωB97M-V's.", "its_parts_kJ_per_mol": {"ωB97M-V electronic energy": 487.1, "spin–orbit shift": -1.7, "PBE0-D3(BJ) zero-point energy": -13.7, "heating to 298 K": 5.1}, "PBE0-D3(BJ)_entropy_at_298_K_J_per_mol_K": 166, "ωB97M-V_Gibbs_energy_at_1_bar_kJ_per_mol": {"298 K": 427, "500 K": 393, "700 K": 360}, "D3(BJ)_dispersion's_part_of_PBE0's_value_kJ_per_mol": 4.4}, "the_broken_bond_in_PBE0-D3(BJ)": {"ligand": "OH", "distances_Å": {"Ta–O": 1.889}, "bond_order": 0.99, "relaxed_force_constant_N_per_m": 383, "ligand's_intrinsic_charge_e": -0.35, "ligand's_Bader_charge_e": -0.58, "electronic_energy_to_part_the_unrelaxed_fragments_kJ_per_mol": 538, "their_relaxation_afterwards_kJ_per_mol": {"the rest": -61, "the ligand": 0}}, "ceilings_on_the_rate": {"method": "A rough ceiling, as no path was searched: the equilibrium constant, times the rate at which the two products would rejoin if every collision of hard spheres 5 Å across did so, and at most kT/h. A barrier to rejoining, a change of spin or the need to line up makes the real rate lower, perhaps by powers of ten. It's the forward rate alone, in the high-pressure limit, so a small molecule at a reactor's pressure can be far slower, and a surface far faster. The rates aren't checked against measurements, and an error of 10 kJ/mol changes one 8-fold at 300 °C. The methods share their entropies, whose error can be tenfold too, and isn't in the spread.", "200 °C": {"log10_of_the_rate_per_s": {"ωB97M-V": -33.9, "PBE0-D3(BJ)": -32.8, "r²SCAN-D4": -33.9, "ωB97M(2)": -34.8, "CCSD(T)": -35.0}, "spread_across_methods_in_powers_of_ten": 2.2, "in_ωB97M-V": {"set_by": "the products' parting", "ΔH_kJ_per_mol": 476, "log10_of_the_prefactor_of_exp(−ΔH/RT)_per_s": 18.6}}, "300 °C": {"log10_of_the_rate_per_s": {"ωB97M-V": -24.8, "PBE0-D3(BJ)": -23.9, "r²SCAN-D4": -24.7, "ωB97M(2)": -25.5, "CCSD(T)": -25.7}, "spread_across_methods_in_powers_of_ten": 1.8, "in_ωB97M-V": {"set_by": "the products' parting", "ΔH_kJ_per_mol": 476, "log10_of_the_prefactor_of_exp(−ΔH/RT)_per_s": 18.5}}, "400 °C": {"log10_of_the_rate_per_s": {"ωB97M-V": -18.4, "PBE0-D3(BJ)": -17.6, "r²SCAN-D4": -18.3, "ωB97M(2)": -19.0, "CCSD(T)": -19.1}, "spread_across_methods_in_powers_of_ten": 1.5, "in_ωB97M-V": {"set_by": "the products' parting", "ΔH_kJ_per_mol": 475, "log10_of_the_prefactor_of_exp(−ΔH/RT)_per_s": 18.5}}}, "species": [{"species": "TaF2(OH)3", "name": "difluorotrihydroxotantalum", "formula": "H3F2O3Ta", "spin": "singlet", "starts_relaxed": {"by the learned potential": 32, "by DFT, until clearly higher": 3}, "in_PBE0-D3(BJ)": {"bonds_to_the_centre": [{"ligand": "F", "count": 1, "distances_Å": {"Ta–F": 1.918}, "bond_order": 0.7, "relaxed_force_constant_N_per_m": 341, "ligand's_intrinsic_charge_e": -0.55}, {"ligand": "F", "count": 1, "distances_Å": {"Ta–F": 1.871}, "bond_order": 0.81, "relaxed_force_constant_N_per_m": 441, "ligand's_intrinsic_charge_e": -0.47}, {"ligand": "OH", "count": 3, "distances_Å": {"Ta–O": 1.889}, "bond_order": 0.99, "relaxed_force_constant_N_per_m": 383, "ligand's_intrinsic_charge_e": -0.35}], "angles_degrees": {"F–Ta–F": [180], "F–Ta–O": [88, 92], "O–Ta–O": [120]}, "centre's_charge_e": {"intrinsic": 2.07, "Bader": 3.14}, "dipole_moment_D": 3.1, "highest_filled_level_eV": -9.89, "orbital_gap_eV": 8.34, "zero_point_energy_kJ_per_mol": 115.4, "entropy_at_298_K_J_per_mol_K": 380, "strongest_harmonic_infrared_bands_[cm⁻¹,km/mol]": [[363, 493], [556, 469], [691, 191], [717, 214], [3931, 550]], "atoms_Å": "Ta 0.000 0.000 0.000; F 0.134 -1.110 -1.558; F -0.131 1.083 1.520; O -1.189 1.102 -0.969; H -1.462 0.952 -1.874; O -0.660 -1.503 0.934; H -0.787 -2.373 0.554; O 1.862 0.287 -0.125; H 2.431 -0.088 -0.797"}}, {"species": "TaF2(OH)2", "name": "difluorodihydroxotantalum", "formula": "H2F2O2Ta", "spin": "doublet", "⟨S²⟩_in_ωB97M-V": 0.751, "starts_relaxed": {"by the learned potential": 32, "by DFT, until clearly higher": 6}, "in_PBE0-D3(BJ)": {"bonds_to_the_centre": [{"ligand": "F", "count": 2, "distances_Å": {"Ta–F": 1.873}, "bond_order": 0.81, "relaxed_force_constant_N_per_m": 434, "ligand's_intrinsic_charge_e": -0.49}, {"ligand": "OH", "count": 2, "distances_Å": {"Ta–O": 1.881}, "bond_order": 1.04, "relaxed_force_constant_N_per_m": 411, "ligand's_intrinsic_charge_e": -0.35}], "angles_degrees": {"F–Ta–F": [138], "F–Ta–O": [97], "O–Ta–O": [142]}, "centre's_charge_e": {"intrinsic": 1.68, "Bader": 2.6}, "centre's_intrinsic_spin_population": 0.97, "dipole_moment_D": 3.34, "highest_filled_level_eV": -5.6, "orbital_gap_eV": 3.72, "zero_point_energy_kJ_per_mol": 79.2, "entropy_at_298_K_J_per_mol_K": 362, "strongest_harmonic_infrared_bands_[cm⁻¹,km/mol]": [[250, 220], [511, 376], [653, 194], [719, 116], [3976, 449]], "atoms_Å": "Ta 0.000 0.000 0.000; F -1.477 -0.306 -1.110; F 0.338 0.778 1.670; O 0.245 -1.787 0.534; H 0.880 -2.486 0.397; O 0.784 1.356 -1.043; H 1.556 1.466 -1.591"}}, {"species": "OH", "name": "hydroxyl radical", "formula": "HO", "smiles": "[OH]", "spin": "doublet", "⟨S²⟩_in_ωB97M-V": 0.753}], "run_times": ["search over shapes, conformers and spins, with the learned potential OrbMol-v2, 3 runs (2 to 9 atoms): 14 to 71 s each on 4 vCPUs (AMD EPYC, Intel Xeon).", "PBE0-D3(BJ) relaxations and vibrations, in the DFT code, 3 runs (2 to 9 atoms): 5 to 1,946 s each on 4 vCPUs (AMD EPYC).", "single points in four functionals, with PBE0's charges and bond orders, in the DFT code, 3 runs (2 to 9 atoms): 8 to 128 s each on 4 vCPUs (AMD EPYC).", "PBE0 single points without and with spin–orbit coupling, in the DFT code, 3 runs (2 to 9 atoms): 4 to 44 s each on 4 vCPUs (AMD EPYC).", "CCSD(T) in a triple-zeta basis, and MP2 in a quadruple-zeta one, in the DFT code, 2 runs (7 to 9 atoms): 82 to 183 s each on 16 vCPUs (AMD EPYC).", "CCSD(T) in a triple-zeta basis, and MP2 in a quadruple-zeta one, in the DFT code (2 atoms): 3 s on 4 vCPUs (AMD EPYC).", "PBE0-D3(BJ) single points of the two unrelaxed fragments, in the DFT code (7 atoms): 18 s on 4 vCPUs (AMD EPYC)."]}